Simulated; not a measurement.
{"formula": "Sr3P14", "space_group": "P2_1/c", "property": "electronic permittivity and Born charges", "method": {"name": "HSE06 perturbation theory, with the ions held, on the structure from r²SCAN", "program": "dft", "known_error": "In our tests of HSE06 on 19 crystals without moments, the electronic permittivity was typically 2% from the measured one, and at worst 35% too low."}, "notes": ["Those differ slightly, which adds to the error of any difference between the runs, and can by itself fail a check.", "The structure's stability wasn't tested in HSE06.", "The remaining notes are on the crystal's structure and ground state.", "The gap in r²SCAN is typically 20 to 30% too narrow, by our tests."], "caution": "Some of these results are doubtful; see the notes after them.", "values": {"electronic_permittivity": null, "refractive_index": null, "principal_refractive_indices": null, "birefringence": null, "reflectance_below_the_gap": null, "electronic_polarisability_Å3_per_formula_unit": null, "electronic_permittivity_tensor": null, "born_charges_e": null}, "structure": {"cell": {"a": 6.386, "b": 12.804, "c": 11.782, "beta": 122.72}, "sites": [["Sr", "2a", 0, 0, 0], ["Sr", "4e", 0.1954, 0.1578, 0.3872], ["P", "4e", 0.0273, 0.1472, 0.6461], ["P", "4e", 0.2454, 0.2273, 0.1376], ["P", "4e", 0.2526, 0.0021, 0.684], ["P", "4e", 0.2792, 0.0822, 0.859], ["P", "4e", 0.3796, 0.7079, 0.7287], ["P", "4e", 0.3888, 0.6758, 0.5485], ["P", "4e", 0.4266, 0.5516, 0.8186]], "relaxed_in": "r²SCAN", "starting_structure": "a calculated one from the Materials Project"}, "ground_state": {"method": "r²SCAN", "program": "dft", "energy_above_hull_meV_per_atom": 3, "magnetic_order": "none"}, "notes_on_the_results": {"notes": ["The numbers that follow are only as calculated, and are too unsure to count as results. The response to a field didn't converge with the k-points of our usual mesh, and a run on a finer one gave no result.", "Electronic permittivity ε∞, with the ions held: 6.11 along b, and from 6.36 to 6.76 in the plane of a and c, with a mean of 6.41. Well below the gap and above the vibrations, the mean gives a refractive index of 2.531, and the birefringence is 0.128.", "Born charges in e, as means over directions, with their range over an element's sites: Sr +2.75 to +2.93, P −1.21 to +0.09."]}, "run_times": {"this_property": ["HSE06 single point (34 atoms, 6 k-points): 29 s on 16 vCPUs (AMD EPYC).", "HSE06 DFPT permittivity and Born charges with their ground state (34 atoms, 6 k-points): 22 min on 32 vCPUs (AMD EPYC).", "r²SCAN DFPT permittivity and Born charges with their ground state (34 atoms, 6 k-points): 1.7 min on 16 vCPUs (AMD EPYC).", "r²SCAN DFPT permittivity and Born charges with their ground state (34 atoms, 24 k-points, further k-points of its own for the field's response): 2.6 min on 16 vCPUs (AMD EPYC).", "HSE06 DFPT permittivity and Born charges with their ground state, unfinished (34 atoms, 24 k-points): 10 h on 32 vCPUs (AMD EPYC).", "Together these used 333 vCPU-hours."]}}